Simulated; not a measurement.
{"formula": "Ni5(Se2O5)2(HSeO3)2Cl4", "space_group": "C2/c", "property": "electric field gradients and quadrupole couplings", "method": {"name": "r²SCAN+U (U = 2.4 eV on Ni)", "program": "our DFT code", "known_error": "In our tests on 74 crystals, none a known magnet or with a U, 83 quadrupole couplings lay typically 10% from the measured ones, but small ones can be far off, and in four salts with nearly degenerate d orbitals Fe's Mössbauer splittings were mostly 1.6 to 3 times too large."}, "notes": ["The gradients are for atoms at rest. Vzz is the tensor's principal value of largest size. A coupling is the size of eQVzz/h, for the isotope's tabulated quadrupole moment Q (Stone, IAEA, INDC(NDS)-0833, 2021). A site's number counts its element's sites in the structure's order.", "The gradients are those of the magnetic state, whose order, uneven filling of the orbitals or slight distortion can give a site a gradient or an asymmetry that the structure's symmetry forbids. Where it makes a site's atoms differ, the largest is given. An NQR line leaves out the hyperfine field of that order, which would split it.", "Our tests had no ²H. Where water or a CH₃, NH₃ or NH₄ group turns, a measured coupling is an average, and can be far smaller.", "The remaining notes are on the crystal's structure and ground state.", "In our tests on oxides of divalent Mn or Ni, the gap in r²SCAN with a U was mostly too narrow, by up to 1.8 eV.", "r²SCAN+U can choose the wrong magnetic order, or give one to a crystal that really has none."], "caution": "Some of these results are doubtful; see the notes after them.", "values": {"sites": {"Ni1": {"Vzz_1e21_V_per_m2": 4.68, "asymmetry": 0.13, "isotope": "61Ni", "quadrupole_coupling_size_MHz": 18.3, "highest_NQR_line_MHz": 9.18}, "Ni2": {"Vzz_1e21_V_per_m2": 1.35, "asymmetry": 0.32, "isotope": "61Ni", "quadrupole_coupling_size_MHz": 5.29, "highest_NQR_line_MHz": 2.69}, "Ni3": {"Vzz_1e21_V_per_m2": -0.51, "asymmetry": 0.16, "isotope": "61Ni", "quadrupole_coupling_size_MHz": 2.0, "highest_NQR_line_MHz": 1.0}, "H": {"Vzz_1e21_V_per_m2": 3.22, "asymmetry": 0.17, "isotope": "2H", "quadrupole_coupling_size_MHz": 0.223, "highest_NQR_line_MHz": 0.176}, "Se1": {"Vzz_1e21_V_per_m2": -35.9, "asymmetry": 0.09}, "Se2": {"Vzz_1e21_V_per_m2": -37.3, "asymmetry": 0.4}, "Se3": {"Vzz_1e21_V_per_m2": -37.8, "asymmetry": 0.31}, "Cl1": {"Vzz_1e21_V_per_m2": -9.5, "asymmetry": 0.41, "Vzz_axis": "at 87° to its shortest bond (to Ni)", "isotope": "35Cl", "quadrupole_coupling_size_MHz": 18.8, "highest_NQR_line_MHz": 9.65}, "Cl2": {"Vzz_1e21_V_per_m2": -8.44, "asymmetry": 0.24, "Vzz_axis": "at 90° to its shortest bond (to Ni)", "isotope": "35Cl", "quadrupole_coupling_size_MHz": 16.7, "highest_NQR_line_MHz": 8.41}, "O1": {"Vzz_1e21_V_per_m2": 14.1, "asymmetry": 0.61, "isotope": "17O", "quadrupole_coupling_size_MHz": 8.7, "highest_NQR_line_MHz": 2.46}, "O2": {"Vzz_1e21_V_per_m2": -14.7, "asymmetry": 0.8, "isotope": "17O", "quadrupole_coupling_size_MHz": 9.09, "highest_NQR_line_MHz": 2.48}, "O3": {"Vzz_1e21_V_per_m2": 13.8, "asymmetry": 0.42, "isotope": "17O", "quadrupole_coupling_size_MHz": 8.54, "highest_NQR_line_MHz": 2.48}, "O4": {"Vzz_1e21_V_per_m2": 15.0, "asymmetry": 0.82, "isotope": "17O", "quadrupole_coupling_size_MHz": 9.31, "highest_NQR_line_MHz": 2.53}, "O5": {"Vzz_1e21_V_per_m2": 14.2, "asymmetry": 0.63, "isotope": "17O", "quadrupole_coupling_size_MHz": 8.77, "highest_NQR_line_MHz": 2.47}, "O6": {"Vzz_1e21_V_per_m2": 14.7, "asymmetry": 0.37, "isotope": "17O", "quadrupole_coupling_size_MHz": 9.08, "highest_NQR_line_MHz": 2.66}, "O7": {"Vzz_1e21_V_per_m2": 14.4, "asymmetry": 0.32, "isotope": "17O", "quadrupole_coupling_size_MHz": 8.94, "highest_NQR_line_MHz": 2.63}, "O8": {"Vzz_1e21_V_per_m2": 15.2, "asymmetry": 0.42, "isotope": "17O", "quadrupole_coupling_size_MHz": 9.43, "highest_NQR_line_MHz": 2.74}}}, "structure": {"cell": {"a": 21.806, "b": 8.428, "c": 12.76, "beta": 118.14}, "sites": [["Ni", "4a", 0, 0, 0], ["Ni", "8f", 0.1638, 0.0774, 0.1899], ["Ni", "8f", 0.2431, 0.2029, 0.8748], ["H", "8f", 0.0281, 0.3459, 0.9448], ["Se", "8f", 0.0979, 0.1958, 0.9023], ["Se", "8f", 0.115, 0.2934, 0.5988], ["Se", "8f", 0.18, 0.4311, 0.2913], ["Cl", "8f", 0.0593, 0.1048, 0.198], ["Cl", "8f", 0.237, 0.0729, 0.4023], ["O", "8f", 0.035, 0.2253, 0.5541], ["O", "8f", 0.0712, 0.3742, 0.9414], ["O", "8f", 0.0986, 0.0678, 0.0061], ["O", "8f", 0.108, 0.4428, 0.6958], ["O", "8f", 0.1646, 0.1626, 0.7062], ["O", "8f", 0.1815, 0.2548, 0.9536], ["O", "8f", 0.1863, 0.3148, 0.1893], ["O", "8f", 0.2464, 0.4402, 0.8315]], "relaxed_in": "r²SCAN+U (U = 2.4 eV on Ni)", "starting_structure": "a calculated one from the Materials Project"}, "ground_state": {"method": "r²SCAN+U", "program": "our DFT code", "energy_above_hull_meV_per_atom": 0, "magnetic_order": "ferrimagnetic", "kind_of_order_is_decided_in_this_method": false}, "notes_on_the_results": {"notes": ["By Löwdin's projections, Cl1's p orbital along the axis of Vzz holds 1.97 electrons, and the two across it 1.83 each on average; Cl2's p orbital along the axis of Vzz holds 1.96 electrons, and the two across it 1.84 each on average. These counts move charge from anions to cations, so they compare only between sites with like neighbours, and to about 0.03 electron. In our tests an imbalance of under 0.2 electron followed the gradient poorly.", "The gradient at Ni1, Ni2 and Ni3 is less sure than the known error says. In our repeats of gradients over 0.3 × 10²¹ V/m² that passed our other checks, our DFT code's and VASP's sizes differed by over a quarter at 17 of 48 sites of Ni and 12 of 44 of Ir, against 4% of all others.", "Where the asymmetry is near 1, Vzz's sign and axis say little.", "The remaining notes are on the crystal's structure and ground state.", "The magnetic order is undecided, since the lowest states are too close to rank with confidence.", "The gap depends on the order: in r²SCAN+U and on the same k-points, another state, with opposed spins and no net moment, has a gap that is 0.18 eV wider."]}, "run_times": {"this_property": ["Our DFT code, r²SCAN+U single point with electric field gradients (66 atoms, 48 k-points, spin-polarised): 3.7 min on 16 vCPUs (AMD EPYC).", "Our DFT code, r²SCAN+U single point (66 atoms, 48 k-points, spin-polarised): 6.0 min on 16 vCPUs (AMD EPYC).", "Together these used 2.6 vCPU-hours."]}}